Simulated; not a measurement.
{"formula": "CaH2", "space_group": "Pnma", "property": "point defect", "of": {"defect": "Sc on Ca's site"}, "method": {"name": "r²SCAN supercell at one k-point, searched from several starting structures in PBEsol, corrected for its size, and set against HSE06's band edges", "program": "VASP 6.6.1, with our DFT code for the band edges and the permittivity, and pydefect 0.10.1 for the correction"}, "notes": ["Charges from +1 to −1 were calculated, in a supercell of 72 atoms whose images lie 9.6 Å apart. There, at one mean-value k-point, away from Γ, VASP relaxed eleven defect structures with PBEsol, and then, with r²SCAN, the best at each charge that the defect held. A relaxation stops, often at its first step in the second functional, once it is predicted to gain under 4 meV more in the first or 8 meV in the second, and that gain is counted. One that runs out of steps may have up to 50 meV left. The size correction (after Kumagai and Oba) uses a static permittivity of 10.5 to 11.1 by axis.", "Where Sc has a partly filled d or f shell, its levels are less sure, since r²SCAN misplaces such a shell.", "The remaining notes are on the crystal's structure and ground state.", "The gap in r²SCAN is typically 20 to 30% too narrow, by our tests."], "caution": "Some of these results are doubtful; see the notes after them.", "structure": {"cell": {"a": 5.888, "b": 3.555, "c": 6.759}, "sites": [["Ca", "4c", 0.2392, 0.25, 0.1111], ["H", "4c", 0.3557, 0.25, 0.4278], ["H", "4c", 0.4737, 0.25, 0.8238]], "relaxed_in": "r²SCAN", "starting_structure": "a measured one from the Crystallography Open Database"}, "values": {"host_band_gap_eV": 4.05, "stable_charges": [1, 0], "further_charges_may_be_stable": true, "transition_levels": [{"charges": "+1/0", "above_valence_band_eV": null, "below_conduction_band_eV": null}], "formation_energy_with_fermi_level_at_valence_band_top_eV": {"+1": -2.21, "0": null}, "formation_energy_with_fermi_level_in_mid_gap_eV": -0.19, "growth_for_these_energies": {"favours_the_defect": "most", "chemical_potentials_from_elements_at_0_K_eV": {"Sc": -0.23, "Ca": 0.0}, "in_equilibrium_with": ["solid ScH₂ from the Materials Project"]}, "unpaired_electrons": {"+1": 0, "0": 1}}, "ground_state": {"method": "r²SCAN", "program": "our DFT code", "energy_above_hull_meV_per_atom": 0, "magnetic_order": "none"}, "notes_on_the_results": {"notes": ["Aligned by the mean electrostatic potential, HSE06's valence-band top lies 0.34 eV below r²SCAN's, and its conduction-band bottom 0.21 eV above r²SCAN's, whose gap is 3.50 eV with the supercell's settings. Unless it is said below, a deep level stays put while those edges move, so its depth changes by that edge's shift.", "It isn't known whether the defect can turn negative.", "At a charge of +1, it has 9 H at 2.04 to 2.28 Å, where Ca had 9 H at 2.24 to 2.61 Å. At a charge of 0 the defect has the localised electron. 83% of its orbital is on one Sc. The Sc's 9 bonds to H, of 2.04 to 2.28 Å, change by between −0.03 and +0.84 Å. The Sc moves 0.26 Å relative to those neighbours.", "The following capture's numbers are only for information, and aren't settled, since the energy of one of its two charges isn't. At a charge of 0 the defect can capture a hole from the valence-band top, which frees 2.99 eV. The atoms then move, by 2.1 amu^½ Å in mass-weighted distance, and give 0.79 eV to phonons, so the emission peaks at 2.19 eV. Of that relaxation, 0.32 eV is the correction for the cell's size, mostly for the ions' polarisation beyond it. The motion and its forces are only those within the cell. By the forces that set off that motion, the phonons' mean energy is 98 meV, and so the Huang–Rhys factor is 8.1. That makes the band 0.66 eV wide at half its height in the cold, and 0.67 eV at 300 K. The two states' parabolas cross 1.5 eV up, which is the classical barrier to capture without light. Any error in HSE06's gap passes into these energies.", "These further numbers aren't settled. A state at a charge of −1 isn't counted, since this method can't put a further, loosely held electron on the same footing as the trapped first one. If it is counted, then by r²SCAN's own states, at +1, 0 and −1, without the trapped one, (0/−1) lies 0.22 eV below the conduction-band bottom.", "At a charge of 0 the electron settles deeply on Sc, whose empty d levels r²SCAN may put far too low, so that charge's energy and levels aren't settled.", "These numbers aren't settled, and are only for information. With the Fermi level at the valence-band top, the formation energy came out at 0.77 eV at a charge of 0. A localised carrier's energy is from an orbital of the distorted cell without it, and moves with its band edge from r²SCAN to HSE06. Counted from the valence-band top, the runs put the level (+1/0) at 2.99 eV.", "H₂ is taken as no richer than at 1000 K and 1 bar, and all else is at 0 K. With the Fermi level less than 2.21 eV above the valence-band top its energy is below zero, so it would form until it had pushed the Fermi level back.", "Only the nearest neighbours are listed, so longer bonds may be left out. HSE06 often makes so wide a gap too narrow, by a few tenths of an eV or, in the widest, by over 2 eV, so levels may lie further from one edge or both than is given, and one just inside the true gap may be missed. The edges' error also passes into the formation energies of charged states, and of those with a shallow or localised carrier.", "The remaining notes are on the crystal's structure and ground state.", "Only estimates put some other structures of this formula higher, so one may still be lower. They rest partly on a stored DFT result in VASP's r²SCAN, shifted by a fit to the scale of our DFT code's r²SCAN, and partly on a structure that a learned potential relaxed, and DFT didn't."], "on_the_method": {"known_error": "Twenty donors' levels were 0.15 eV from measured ones on average, but the seven deeper than 0.1 eV were 0.4 off and the worst 1.4; formation energies were 0.5 eV off for Schottky and Frenkel pairs, nearly all in halides, and a like calculation of neutral oxygen vacancies was 0.8 eV off."}}, "run_times": {"this_property": ["Our DFT code, r²SCAN single point (12 atoms, 60 k-points): 5 s on 4 vCPUs (AMD EPYC).", "Our DFT code, HSE06 single point with band energies (12 atoms, 54 k-points, bands at 5 k-points): 27 s on 16 vCPUs (AMD EPYC).", "Our DFT code, r²SCAN single point with band energies (12 atoms, 160 k-points, bands at 4 k-points): 8 s on 4 vCPUs (AMD EPYC).", "Our DFT code, r²SCAN DFPT Γ-point phonons, permittivity and Born charges with their ground state (12 atoms, 60 k-points, further k-points of its own for the field's response): 12 s on 16 vCPUs (AMD EPYC).", "pydefect, finite-size charge corrections, 16 runs: 2 to 5 s each on 4 vCPUs, summing to 50 s.", "Its runs, timed or not, include those on the perfect crystal, and any on an element, but not those behind its hull of competing phases."]}}